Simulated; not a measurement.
{"formula": "C12H13N5O5", "space_group": "P2_1", "property": "band gap", "method": {"name": "HSE06, without phonons or spin–orbit coupling, but for the values that name the coupling", "program": "dft", "known_error": ""}, "notes": ["Coordinates of k are in the reciprocal axes of the conventional cell."], "structure": {"cell": {"a": 6.862, "b": 14.864, "c": 6.926, "beta": 118.55}, "sites": [["C", "2a", 0.0128, 0, 0.3262], ["C", "2a", 0.008, 0.716, 0.5919], ["C", "2a", 0.0287, 0.7676, 0.3076], ["C", "2a", 0.044, 0.5254, 0.8909], ["C", "2a", 0.1101, 0.067, 0.0618], ["C", "2a", 0.1477, 0.8358, 0.1004], ["C", "2a", 0.1489, 0.4533, 0.6258], ["C", "2a", 0.2306, 0.0182, 0.4954], ["C", "2a", 0.2315, 0.7764, 0.4991], ["C", "2a", 0.3232, 0.0825, 0.2314], ["C", "2a", 0.3858, 0.0588, 0.4471], ["C", "2a", 0.4057, 0.8194, 0.4833], ["H", "2a", 0.0648, 0.1876, 0.3139], ["H", "2a", 0.0615, 0.0852, 0.8934], ["H", "2a", 0.1291, 0.8617, 0.9462], ["H", "2a", 0.1536, 0.9686, 0.6975], ["H", "2a", 0.2769, 0.2102, 0.7317], ["H", "2a", 0.2819, 0.3729, 0.3818], ["H", "2a", 0.3304, 0.4762, -0.0072], ["H", "2a", 0.3441, 0.3127, 0.201], ["H", "2a", 0.3836, 0.7066, 0.9555], ["H", "2a", 0.4441, 0.1134, 0.1936], ["H", "2a", 0.4182, 0.6212, 0.1019], ["H", "2a", 0.4713, 0.883, 0.2534], ["H", "2a", 0.4468, 0.5692, 0.4222], ["O", "2a", 0.0928, 0.4338, 0.4273], ["O", "2a", 0.2493, 0.5107, 0.0571], ["O", "2a", 0.2905, 0.996, 0.7041], ["O", "2a", 0.3376, 0.433, 0.7854], ["O", "2a", 0.4618, 0.6837, 0.1075], ["N", "2a", 0.0197, 0.2951, 0.896], ["N", "2a", 0.1108, 0.2282, 0.6292], ["N", "2a", 0.2156, 0.7435, 0.6763], ["N", "2a", 0.349, 0.8492, 0.2766], ["N", "2a", 0.392, 0.3336, 0.3565]], "relaxed_in": "r²SCAN+rVV10", "starting_structure": "a measured one from the Crystallography Open Database"}, "values": {"band_gap_eV": 3.93, "gap_type": "indirect", "valence_top_at": "zone-boundary point k = (0.5, 0, 0)", "conduction_bottom_at": "zone-boundary point k = (0, 0, 0.5)", "least_direct_gap_eV": 4.02, "least_direct_gap_at": "zone-boundary point k = (0, 0, 0.5)", "band_gap_with_spin_orbit_eV": 3.93}, "ground_state": {"method": "r²SCAN+rVV10", "program": "dft", "energy_above_hull_meV_per_atom": 157, "band_gap_eV": 3.15, "magnetic_order": "none"}, "notes_on_the_results": {"notes": ["Spin–orbit coupling doesn't change the gap in r²SCAN on this structure, and so is taken not to change HSE06's."]}, "run_times": {"this_property": ["HSE06 single point with band energies (70 atoms, 10 k-points, bands at 6 k-points): 93 s on 16 vCPUs (Intel Xeon).", "r²SCAN single point, 2 runs (70 atoms): 26 s (16 k-points) and 42 s (64 k-points) on 16 vCPUs (Intel Xeon).", "r²SCAN single point with band energies, 2 runs (70 atoms, 16 k-points): 31 s (bands at 14 k-points) and 66 s (bands at 72 k-points) on 16 vCPUs (Intel Xeon).", "r²SCAN+SOC single point with band energies (70 atoms, 16 k-points, with a search for the band edges over many further k-points): 4.9 min on 16 vCPUs (Intel Xeon).", "Together these used 2.4 vCPU-hours.", "Of these, the runs added for a study of the band edges with spin–orbit coupling (methods run: r²SCAN, r²SCAN+SOC) used 2.0 vCPU-hours.", "A calculation may also rest on runs that weren't added for it."]}}